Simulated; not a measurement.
{"formula": "La2Si2O7", "space_group": "P1", "property": "spin–orbit splittings at the band edges", "method": {"name": "r²SCAN with spin–orbit coupling", "program": "dft", "known_error": "In our tests on 11 semiconductors with no atom heavier than tellurium, r²SCAN's split-off energies were typically 5% under the measured ones (in Carrier and Wei, arXiv:cond-mat/0403409), while its gaps are usually too narrow, and its spin splittings have had only one test against measurement (Sakano et al., arXiv:1205.3005)."}, "notes": ["The bands, and so the gap, were made self-consistent with spin–orbit coupling, with no atom moved.", "Coordinates of k are in the reciprocal axes of the conventional cell.", "The remaining notes are on the crystal's structure and ground state.", "The gap in r²SCAN is typically 20 to 30% too narrow, by our tests."], "caution": "The crystal's structure or ground state is in some doubt; see the notes after the results.", "values": {"r²SCAN_gap_without_the_coupling_eV": 4.99, "r²SCAN_gap_with_the_coupling_eV": 4.99, "valence_top_at": "near k = (−0.47, 0.44, 0.03)", "conduction_bottom_at": "near k = (−0.44, 0.01, 0.01)", "valence_spin_splitting_meV": 5, "valence_spin_splitting_coefficient_α_eV_Å": 0.06, "conduction_spin_splitting_meV": 5, "conduction_spin_splitting_coefficient_α_eV_Å": "under 0.05"}, "structure": {"cell": {"a": 6.768, "b": 6.952, "c": 6.988, "alpha": 63.68, "beta": 88.03, "gamma": 88.82}, "sites": [["La", "1a", 0, 0, 0], ["La", "1a", 0.0624, 0.5271, 0.481], ["La", "1a", 0.3081, 0.003, 0.4921], ["La", "1a", 0.5745, 0.4412, 0.8538], ["Si", "1a", 0.1111, 0.4818, 0.9661], ["Si", "1a", 0.4614, 0.8725, 0.0539], ["Si", "1a", 0.5766, 0.4371, 0.3561], ["Si", "1a", 0.8082, 0.0183, 0.497], ["O", "1a", 0.0267, 0.6077, 0.0987], ["O", "1a", 0.2397, 0.6227, 0.7421], ["O", "1a", 0.2565, 0.2794, 0.0967], ["O", "1a", 0.3138, 0.9631, 0.857], ["O", "1a", 0.3205, 0.8202, 0.2652], ["O", "1a", 0.3667, 0.3552, 0.4779], ["O", "1a", 0.5556, 0.6257, 0.107], ["O", "1a", 0.6385, 0.0407, 0.01], ["O", "1a", 0.6437, 0.8488, 0.6441], ["O", "1a", 0.6755, 0.2317, 0.3233], ["O", "1a", 0.7085, 0.5079, 0.4982], ["O", "1a", 0.9316, 0.3906, 0.874], ["O", "1a", 0.9541, 0.9165, 0.3747], ["O", "1a", 0.9636, 0.1155, 0.6073]], "relaxed_in": "r²SCAN", "starting_structure": "a guess, made by putting other elements into another crystal's structure, and relaxing or resizing it with learned potentials"}, "ground_state": {"method": "r²SCAN", "program": "dft", "energy_above_hull_meV_per_atom": 18, "magnetic_order": "none"}, "notes_on_the_results": {"notes": ["Without the coupling, neither edge is a threefold level that lies clear of the other bands, so no split-off energy is given.", "Spins at the valence edge: the band's two branches lie 4.6 meV apart. The edge lies 0.077 Å⁻¹ from the zone-boundary point k = (0.5, 0.5, 0), where time reversal makes them meet, and under 1 meV higher than the band there. Near that point they part by 2αk, with a linear coefficient α of 0.06 eV Å roughly along [0 0 1] and next to nothing across it. The spins keep mostly to one axis, roughly along [3 −1 2]. Their component along it makes up 90% of their squared length, with each direction of k weighted by its splitting squared. By the same measure, Rashba's pattern makes up 50%.", "Spins at the conduction edge: the band's two branches lie 4.6 meV apart. The edge lies 0.053 Å⁻¹ from the zone-boundary point k = (0.5, 0, 0), where time reversal makes them meet, and 1.0 meV lower than the band there. Near that point they have no splitting that is linear in k, or one with a coefficient under 0.05 eV Å.", "The remaining notes are on the crystal's structure and ground state.", "The crystal lies 18 meV per atom above another structure of this formula, in space group P4_1."]}, "run_times": {"this_property": ["r²SCAN+SOC single point with band energies (22 atoms, 36 k-points, with a search for the band edges over many further k-points): 1.7 min on 16 vCPUs (AMD EPYC)."]}}